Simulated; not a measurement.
{"formula": "Mg3CdTe4", "space_group": "P-4m2", "property": "Seebeck coefficient against doping and temperature", "of": {"carriers": "electrons"}, "method": {"name": "Boltzmann equation at a constant relaxation time, on HSE06's bands with spin–orbit coupling, as our own script fitted them to its levels and r²SCAN's", "program": "The DFT code and BoltzTraP2 26.3.1"}, "notes": ["BoltzTraP2 interpolated the bands from 97 k-points that symmetry leaves distinct, and misses further points near the edges by about 2 meV.", "Each mass is that of one parabolic band with as many electrons and the same conductivity or Seebeck coefficient.", "The values without an axis are for grains of all orientations side by side.", "While one sign of carrier conducts, the coefficient depends on how the relaxation time changes with energy, and not on its length. The second set of values has scattering in proportion to the density of states, which in doped crystals missed measurements by more, nearly always falling short, and sometimes had the wrong sign.", "Doping only moves the Fermi level in the static crystal's bands, which is crude at 10²¹ per cm³. Phonon drag and polarons are left out, and whether the crystal can be so doped or so heated isn't calculated.", "The remaining notes are on the crystal's structure and ground state.", "The gap in r²SCAN+rVV10 is typically 20 to 30% too narrow, by our tests.", "With spin–orbit coupling a gap in r²SCAN+rVV10 is usually too narrow, so it needn't be nearer the real one than the gap without."], "caution": "Some of these results are doubtful; see the notes after them.", "values": {"net_doping_per_cm3": [1e+18, 1e+19, 1e+20, 1e+21], "seebeck_coefficient_microvolt_per_K": {"300 K": [-271, -105, -27, null], "600 K": [-361, -176, -56, null], "900 K": [-418, -228, -92, null]}, "seebeck_coefficient_with_scattering_by_density_of_states_microvolt_per_K": {"300 K": [-222, -69, -7, null], "600 K": [-307, -126, -14, null], "900 K": [-357, -168, -24, null]}, "seebeck_coefficient_by_axis_microvolt_per_K": {"a": {"300 K": [-272, -105, -28, null], "600 K": [-361, -176, -58, null], "900 K": [-419, -229, -97, null]}, "c": {"300 K": [-271, -104, -26, null], "600 K": [-360, -175, -51, null], "900 K": [-415, -224, -80, null]}}, "conductivity_over_relaxation_time_1e18_per_ohm_m_s": {"300 K": [0.15, 1.5, 11, null], "600 K": [0.14, 1.4, 11, null], "900 K": [0.13, 1.3, 10, null]}, "conductivity_over_relaxation_time_by_axis_1e18_per_ohm_m_s": {"a": {"300 K": [0.16, 1.5, 11, null], "600 K": [0.15, 1.4, 11, null], "900 K": [0.14, 1.3, 11, null]}, "c": {"300 K": [0.15, 1.4, 10, null], "600 K": [0.14, 1.3, 9.9, null], "900 K": [0.13, 1.2, 9.1, null]}}, "fermi_level_above_the_conduction_band_bottom_eV": {"300 K": [-0.01, 0.09, 0.37, null], "600 K": [-0.08, 0.06, 0.36, null], "900 K": [-0.18, 0.02, 0.34, null]}, "conductivity_mass_in_electron_masses": {"300 K": [0.18, 0.19, 0.26, null], "600 K": [0.19, 0.2, 0.26, null], "900 K": [0.21, 0.22, 0.28, null]}, "seebeck_mass_in_electron_masses": {"300 K": [0.17, 0.18, 0.2, null], "600 K": [0.18, 0.18, 0.2, null], "900 K": [0.19, 0.19, 0.23, null]}, "highest_power_factor_over_relaxation_time_1e10_W_per_m_K2_s": {"300 K": 1.7, "600 K": 4.5, "900 K": 13}, "doping_at_that_power_factor_per_cm3": {"300 K": 6e+18, "600 K": 2e+19, "900 K": 2e+20}, "seebeck_coefficient_at_that_power_factor_microvolt_per_K": {"300 K": -138, "600 K": -136, "900 K": -84}, "with_a_coefficient_of_at_least_100_microvolt_per_K": {"highest_power_factor_over_relaxation_time_1e10_W_per_m_K2_s": {"900 K": 8.3}, "doping_at_that_power_factor_per_cm3": {"900 K": 8e+19}, "seebeck_coefficient_at_that_power_factor_microvolt_per_K": {"900 K": -101}}, "gap_of_these_bands_eV": 2.5}, "structure": {"cell": {"a": 4.571, "c": 12.894}, "sites": [["Mg", "1a", 0, 0, 0], ["Mg", "2f", 0.5, 0.5, 0.2484], ["Cd", "1d", 0, 0, 0.5], ["Te", "2g", 0, 0.5, 0.1243], ["Te", "2g", 0, 0.5, 0.6285]], "relaxed_in": "r²SCAN+rVV10", "starting_structure": "a calculated one, made by putting other elements into a structure from the Materials Project or the Crystallography Open Database and relaxing it with the learned potential PET-OMat"}, "ground_state": {"method": "r²SCAN+rVV10", "program": "dft", "energy_above_hull_meV_per_atom": 2, "magnetic_order": "none"}, "notes_on_the_results": {"notes": ["The bands are r²SCAN's, corrected by a fit to HSE06's own levels at 36 k-points. Near the edges the fit misses a point that is left out of it by about 1 meV, on average.", "The bands have a gap of 2.50 eV, against a gap of 2.26 eV in r²SCAN with spin–orbit coupling.", "Within 0.3 eV of their bottom, the conduction bands have minima at Γ (one valley).", "A null Seebeck coefficient at one doping is where the Fermi level would lie over 0.5 eV beyond the gap, which wasn't calculated.", "The highest power factor is sought among the dopings of 10¹⁷ to 10²¹ per cm³ that give the coefficient the carriers' own sign, and leave the Fermi level within 0.5 eV of the gap. At 900 K it is still rising at one of those limits. At 900 K its coefficient is under 100 μV/K in size, so the carriers' own conduction of heat would leave a poor thermoelectric."], "on_the_method": {"known_error": "In our only tests with gaps over 1 eV in r²SCAN, on three oxides and TiCoSb, whose gaps reach 2.2 eV, it fell short of all 14 measured coefficients, typically by a third."}}, "run_times": {"this_property": ["r²SCAN single point, 2 runs (8 atoms): 7 s (32 k-points) and 13 s (128 k-points) on 4 vCPUs (Intel Xeon).", "r²SCAN single point with band energies, 2 runs (8 atoms, 32 k-points): 9 s (bands at 3 k-points) and 14 s (bands at 42 k-points) on 4 vCPUs (Intel Xeon Platinum 8488C).", "r²SCAN+SOC single point with band energies, 3 runs (8 atoms, 32 k-points): from 13 s (bands at 24 k-points) to 29 s (bands at 67 k-points) on 16 vCPUs (AMD EPYC), summing to 59 s.", "r²SCAN+SOC single point with band energies, 2 runs (8 atoms, 32 k-points): 22 s (bands at 3 k-points) and 25 s (bands at 6 k-points) on 4 vCPUs (AMD EPYC).", "Gaussian-process model of a hybrid's correction to the bands, 3 runs: 1 to 2 s each on 4 vCPUs (AMD EPYC), summing to 5 s.", "HSE06+SOC single point with band energies, 2 runs (8 atoms, 16 k-points, light settings): 3.6 min (bands at 12 k-points) and 3.7 min (bands at 18 k-points) on 16 vCPUs (AMD EPYC).", "BoltzTraP2, band interpolation and Boltzmann transport (8 atoms, 18 bands, 97 irreducible k-points): 11 s on 4 vCPUs (AMD EPYC).", "BoltzTraP2, band interpolation and search for valleys (8 atoms, 18 bands, 97 irreducible k-points): 5 s on 4 vCPUs (AMD EPYC).", "Together these used 2.3 vCPU-hours."]}}